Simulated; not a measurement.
{"formula": "MgZnSe2", "space_group": "Pmc2_1", "property": "point defect", "of": {"defect": "interstitial Mg"}, "method": {"name": "HSE06 supercell at one k-point, with the atoms held where r²SCAN+rVV10 left them after a search in PBEsol, and corrected for its size", "program": "VASP 6.6.1, with our DFT code for the band gap and the permittivities, and pydefect 0.10.1 for the correction"}, "notes": ["Charges from +2 to 0 were calculated, in a supercell of 48 atoms whose images lie 9.8 Å apart. There, at one mean-value k-point, away from Γ, VASP relaxed eight defect structures with PBEsol, and then, with r²SCAN+rVV10, the best at each charge that the defect held. A relaxation stops, often at its first step in the second functional, once it is predicted to gain under 4 meV more in the first or 8 meV in the second, and that gain is counted. One that runs out of steps may have up to 50 meV left. The size correction (after Kumagai and Oba) uses a static permittivity of 7.6 to 8.1 by axis.", "Only its likeliest places were calculated, so a lower one may have been missed. Only the nearest neighbours are listed, so longer bonds may be left out.", "The remaining notes are on the crystal's structure and ground state.", "The gap in r²SCAN+rVV10 is typically 20 to 30% too narrow, by our tests."], "caution": "Some of these results are doubtful; see the notes after them.", "values": {"host_band_gap_eV": 3.0, "stable_charges": null, "transition_levels": [{"charges": "+2/+1", "above_valence_band_eV": null, "below_conduction_band_eV": null}, {"charges": "+1/0", "above_valence_band_eV": null, "below_conduction_band_eV": null}]}, "structure": {"cell": {"a": 4.081, "b": 7.11, "c": 6.685}, "sites": [["Mg", "2a", 0, 0.1706, 0], ["Zn", "2b", 0.5, 0.3363, 0.4994], ["Se", "2a", 0, 0.1738, 0.3841], ["Se", "2b", 0.5, 0.3436, 0.8662]], "relaxed_in": "r²SCAN+rVV10", "starting_structure": "a calculated one from the Alexandria database"}, "ground_state": {"method": "r²SCAN+rVV10", "program": "our DFT code", "energy_above_hull_meV_per_atom": 27, "magnetic_order": "none"}, "notes_on_the_results": {"notes": ["VASP then ran HSE06 on four of the defect's structures and on the perfect cell, with the atoms held. Those are the states that were stable in r²SCAN or might become so, and the hybrid hasn't tested any other charge. The valence-band top is the perfect cell's highest level, moved by r²SCAN's step from its k-point to the true top, and the gap of 3.0 eV is HSE06's by our DFT code.", "As the Fermi level rises through the gap, the defect's charge seems to go from +2 to +1, then 0. (+2/+1) isn't settled: at a charge of +1, the study in r²SCAN, with self-interaction taken out, traps its electron, and the hybrid binds it less than that study does, and by under 0.6 eV if at all, on a structure from that study. (+1/0) isn't settled: at a charge of +1, the study in r²SCAN, with self-interaction taken out, traps its electron, and the hybrid binds it less than that study does, and by under 0.6 eV if at all, on a structure from that study. It isn't known whether the defect can turn negative.", "Counting from the valence-band top, the study from r²SCAN+rVV10's energies, in the same gap, has (+2/+1) at 2.62 eV; (+1/0) not settled. That study's energy at a charge of +1 isn't plain r²SCAN's, whose self-interaction tends to spread a carrier. The trapped electron's energy is taken from its orbital, as calculated in the same structure without that carrier. Not all of that study's levels are settled.", "At a charge of +2, it has 6 Se at 2.68 to 2.88 Å, 2 Zn at 2.81 Å and 1 Mg at 2.94 Å.", "With self-interaction taken out, the study in r²SCAN traps an electron 0.38 eV from the conduction-band bottom, at a charge of +1. Methods can differ by half an eV or more on such a carrier, even on one structure.", "These further numbers aren't settled. A state at a charge of +1 isn't counted, since a carrier is bound less than in r²SCAN with its self-interaction taken out. If it is counted, then by HSE06's own states, at +2, +1 and 0, (+2/+1) lies 0.19 eV below the conduction-band bottom, and (+1/0) lies 0.02 eV inside the conduction band.", "HSE06 often makes so wide a gap too narrow, by a few tenths of an eV or, in the widest, by over 2 eV, so levels may lie further from one edge or both than is given, and one just inside the true gap may be missed.", "Another form of this crystal is 3 meV per atom lower, so this one may be unstable to a distortion that this supercell can't hold."], "on_the_method": {"known_error": "This sort of defect wasn't checked systematically, but donors' levels deeper than 0.1 eV were 0.3 eV from measured ones on average, and anion vacancies' 0.5 eV."}}, "run_times": {"this_property": ["Our DFT code, r²SCAN single point, 2 runs (8 atoms): 7 s (54 k-points) and 10 s (192 k-points) on 4 vCPUs (AMD EPYC).", "Our DFT code, r²SCAN single point with band energies, 2 runs (8 atoms, 54 k-points): 8 s (bands at 4 k-points) and 16 s (bands at 78 k-points) on 4 vCPUs (AMD EPYC).", "Our DFT code, HSE06 single point (8 atoms, 54 k-points): 43 s on 16 vCPUs (Intel Xeon).", "Our DFT code, r²SCAN single point with band energies (8 atoms, 108 k-points, bands at 4 k-points): 7 s on 4 vCPUs (AMD EPYC).", "Our DFT code, r²SCAN DFPT Γ-point phonons, permittivity and Born charges with their ground state (8 atoms, 90 k-points, further k-points of its own for the field's response): 95 s on 16 vCPUs (Intel Xeon).", "pydefect, finite-size charge corrections, 14 runs: 2 to 3 s each on 4 vCPUs (AMD EPYC), summing to 33 s.", "Its runs, timed or not, include those on the perfect crystal, and the semilocal search for the defect's structures."]}}